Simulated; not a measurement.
{"formula": "Cr2Fe", "space_group": "P-1", "property": "relaxed structure and formation energy", "method": {"name": "r²SCAN", "program": "dft", "known_error": "On magnetic metals in our tests, it missed measured formation enthalpies by 0.08 eV per atom and volumes by 2% on average. Its competing phases and elements may have used any of our builds. Put on one zero, their energies agreed within 0.13 meV per atom in nine of ten, but about one magnetic run in fifty ended in another state."}, "notes": ["A learned potential took the relaxation's first steps, and DFT finished it. No distortion of lower symmetry was looked for, except any that an order of spins or orbitals brings, so the crystal may be unstable against one.", "The hull is built from a list of measured and predicted phases of these elements, in the same method. Most of those were relaxed by a learned potential and then loosely by DFT, which in a few left the potential's cell as it was.", "In our tests the cohesive energies of 22 transition metals missed by 0.4 eV per atom on average, and a compound carries its elements' errors in proportion.", "The states at the Fermi level are averaged over about 0.1 eV.", "A label such as Cr1 counts that element's sites, in the structure's order.", "The formation energy is relative to antiferromagnetic bcc Cr and ferromagnetic bcc Fe.", "r²SCAN puts the magnetic metals Cr, Fe and Co too low in energy beside many of their compounds, so one that has been made can seem unstable, most of all where that element is among its competing phases. In our tests, the formation energies of CoSb, Co₂P, Zr₂Co, HfCo₂, FeGe, FeSi and Cr₃Si lay about 0.1 to 0.2 eV per atom above measured ones, but those of Pt's alloys with Cr or Fe (CrPt₃, FePt, FePt₃ and Fe₃Pt) lay about as far below.", "r²SCAN can give a metal moments that are too large, or that the real one lacks, and can choose the wrong order."], "values": {"formation_energy_eV_per_atom": 0.263, "energy_above_hull_meV_per_atom": 263, "cohesive_energy_eV_per_atom": 3.62, "band_gap_eV": 0.0, "states_at_fermi_level_per_eV_per_atom": 0.55, "unenhanced_sommerfeld_coefficient_mJ_per_K2_per_mol_of_atoms": 1.3, "density_g_per_cm3": 6.86, "volume_Å3_per_atom": 12.9, "magnetic_order": "antiferromagnetic", "kind_of_order_is_decided_in_this_method": true, "net_moment_μB_per_formula_unit": 0.0, "dimensions_of_bonding": 3, "is_polar": false, "nearest_neighbours_Å": {"Cr–Fe": 2.53, "Cr–Cr": 2.54}, "neighbours": {"Cr1": "6 Fe (3 at 2.53 to 2.55 and 3 at 2.93 to 3.01 Å) and 8 Cr at 2.55 to 2.99 Å", "Cr2": "10 Cr (6 at 2.54 to 2.59 and 4 at 2.93 to 2.99 Å) and 4 Fe (2 at 2.54 to 2.55 and 2 at 2.94 to 2.98 Å)", "Fe": "10 Cr (5 at 2.53 to 2.55 and 5 at 2.93 to 3.01 Å) and 4 Fe (1 at 2.57, 2 at 2.59 and 1 at 2.91 Å)"}, "lowest_mixture_of_other_formulas": [{"formula": "Cr", "share_of_atoms": 0.667}, {"formula": "Fe", "share_of_atoms": 0.333}], "energy_above_that_mixture_meV_per_atom": 263}, "structure": {"cell": {"a": 2.586, "b": 4.856, "c": 6.439, "alpha": 78.41, "beta": 81.2, "gamma": 79.87}, "sites": [["Cr", "2i", 0.0915, 0.0842, 0.1646], ["Cr", "2i", 0.2528, 0.2511, 0.5001], ["Fe", "2i", 0.4099, 0.4187, 0.8327]], "relaxed_in": "r²SCAN", "before_relaxation": {"source": "a calculated one from the Alexandria database", "space_group": "P-1", "cell": {"a": 2.424, "b": 4.736, "c": 6.204, "alpha": 77.96, "beta": 83.37, "gamma": 80.52}, "sites": [["Cr", "2i", 0.0707, 0.0887, 0.1666], ["Cr", "2i", 0.2358, 0.2484, 0.5017], ["Fe", "2i", 0.422, 0.4155, 0.8325]]}}, "notes_on_the_results": {"notes": ["Another structure of this formula, one from the Materials Project in space group Fd-3m, lies 238 meV per atom above the crystal."]}, "run_times": {"relaxation_and_ground_state": ["The learned potential PET-OMat, first guess at the structure, which DFT may not use (6 atoms): 7 s on 4 vCPUs (Intel Xeon).", "r²SCAN single point, 3 runs (6 atoms): from 20 s (150 k-points, spin-polarised) to 27 s (640 k-points, light settings) on 4 vCPUs (Intel Xeon), summing to 71 s.", "r²SCAN single point, 62 runs (spin-polarised): from 6 s (6 atoms, 640 k-points, light settings) to 47 s (6 atoms, 1,320 k-points) on 16 vCPUs, summing to 22 min.", "r²SCAN relaxation, 13 runs (spin-polarised): from 10 s (6 atoms, 576 k-points, 4 steps) to 2.4 min (12 atoms, 288 k-points, 11 steps) on 16 vCPUs, summing to 9.7 min.", "r²SCAN single point with band energies, 2 runs (12 atoms, 700 k-points, bands at 382 k-points, spin-polarised): 31 to 99 s each on 16 vCPUs.", "Together these used 9.1 vCPU-hours."]}}